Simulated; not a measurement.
{"formula": "Li3B5O8(OH)2", "space_group": "P4_12_12", "property": "elastic stiffness", "method": {"name": "r²SCAN, from the stresses under strains of about 1% with the atoms relaxed, at 0 K", "program": "dft", "known_error": "In our tests of r²SCAN on semiconductors and insulators without moments, the bulk modulus was typically 6% from the measured one (167 crystals), and the shear modulus 4%, mostly too high (57)."}, "notes": ["The constants are the independent ones, in Voigt's notation, with x along a and y in the plane of a and b.", "The first three moduli are a polycrystal's, as Hill's means of Reuss's and Voigt's bounds, and they give the sound speeds and the Debye temperature. The hydrostatic bulk modulus is a single crystal's, in the limit of zero pressure. The minimum conductivity is Cahill's estimate of what vibrations alone would carry in the same solid fully disordered, at high temperature, and isn't the crystal's.", "An elastically stable crystal can still have unstable vibrations.", "The remaining notes are on the crystal's structure and ground state.", "The gap in r²SCAN is typically 20 to 30% too narrow, by our tests."], "structure": {"cell": {"a": 6.823, "c": 14.522}, "sites": [["Li", "4a", 0.195, 0.195, 0], ["Li", "8b", 0.1359, 0.8492, 0.843], ["H", "8b", 0.0085, 0.4057, 0.2353], ["B", "4a", 0.9378, 0.9378, 0], ["B", "8b", 0.0069, 0.7468, 0.1434], ["B", "8b", 0.24, 0.2512, 0.7725], ["O", "8b", 0.0387, 0.2665, 0.2382], ["O", "8b", 0.05, 0.3083, 0.7295], ["O", "8b", 0.0951, 0.8547, 0.5197], ["O", "8b", 0.1266, 0.1759, 0.5822], ["O", "8b", 0.1983, 0.7217, 0.1207]], "relaxed_in": "r²SCAN", "starting_structure": "a measured one from the Crystallography Open Database"}, "values": {"bulk_modulus_GPa": 76.9, "shear_modulus_GPa": 39.4, "young_modulus_GPa": 101, "poisson_ratio": 0.28, "elastically_stable": true, "elastic_constants_GPa": {"C11": 112, "C12": 48.9, "C13": 55.2, "C33": 160, "C44": 39.0, "C66": 46.0}, "density_g_per_cm3": 2.33, "hydrostatic_bulk_modulus_GPa": 75.7, "bulk_modulus_bounds_GPa": [75.7, 78.1], "shear_modulus_bounds_GPa": [38.9, 39.8], "universal_anisotropy_index": 0.15, "bulk_over_shear_modulus": 1.95, "young_moduli_along_x_y_z_GPa": [83.7, 83.7, 122], "linear_compressibilities_along_x_y_z_per_TPa": [5.32, 5.32, 2.58], "longitudinal_sound_speed_km_per_s": 7.46, "transverse_sound_speed_km_per_s": 4.11, "mean_sound_speed_km_per_s": 4.58, "debye_temperature_K": 670, "minimum_lattice_thermal_conductivity_W_per_m_K": 2.1}, "ground_state": {"method": "r²SCAN", "program": "dft", "energy_above_hull_meV_per_atom": 0, "magnetic_order": "none"}, "run_times": {"this_property": ["r²SCAN relaxation in a fixed cell for the elastic constants, 5 runs (80 atoms, 32 k-points): from 18 s (2 steps) to 62 s (6 steps) on 16 vCPUs (AMD EPYC), summing to 4.2 min."]}}